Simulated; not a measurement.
{"formula": "FeCo2Pt", "space_group": "I-4m2", "property": "Bader charges", "method": {"name": "r²SCAN, with Bader's analysis of the density", "program": "our DFT code", "known_error": "In our tests on over 100 crystals, our DFT code's and VASP's mean charges of an element differed by 0.01 e in the median, and by about 0.3 e at most, in perchlorates, where our DFT code's match a calculation with all the electrons."}, "notes": ["Sites are numbered by element in the order of the structure's list, and are given only where an element's atoms differ by 0.05 e or more.", "A Bader charge is not an oxidation state: in a salt it's usually smaller, and in an alloy it also counts how the atoms share the space.", "Our own script averages the atoms' charges, and gives any maximum of the density on a bond between two like atoms of a non-metal or metalloid to those atoms.", "Electrons between the atoms, as in an electride, count as an atom's unless the density has a maximum there.", "The values leave out spin–orbit coupling.", "The remaining notes are on the crystal's structure and ground state.", "r²SCAN puts the magnetic metals Cr, Fe and Co too low in energy beside many of their compounds, so one that has been made can seem unstable, most of all where that element is among its competing phases.", "r²SCAN can give a metal moments that are too large, or that the real one lacks, and can choose the wrong order."], "values": {"mean_charges_e": {"Fe": 0.6, "Co": 0.23, "Pt": -1.05}, "charges_of_unlike_sites_e": {"Co1": 0.25, "Co2": 0.2}, "mean_basin_volumes_Å3": {"Fe": 10.2, "Co": 10.8, "Pt": 17.8}}, "structure": {"cell": {"a": 3.68, "c": 7.323}, "sites": [["Fe", "2a", 0, 0, 0], ["Co", "2b", 0, 0, 0.5], ["Co", "2c", 0, 0.5, 0.25], ["Pt", "2d", 0, 0.5, 0.75]], "relaxed_in": "r²SCAN", "starting_structure": "a calculated one from the Alexandria database"}, "ground_state": {"method": "r²SCAN", "program": "our DFT code", "energy_above_hull_meV_per_atom": 71, "magnetic_order": "ferromagnetic"}, "run_times": {"this_property": ["Our DFT code, r²SCAN single point with Bader charges (4 atoms, 4,500 k-points, spin-polarised): 2.7 min on 4 vCPUs (AMD EPYC)."]}}